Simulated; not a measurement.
{"material": "amorphous SiO₂/largely crystalline HfO₂ with an oxide layer of 75% Nb and 25% Dy", "family": "dipole layers between amorphous silica and largely crystalline hafnia", "design": {"dopant": "Dy", "codopant": "Nb", "share": 75}, "added_cations_1e14_per_cm2": {"Dy": 1.81, "Nb": 5.44}, "method": "Learned potentials made this structure. NEP89 quenched the two films, and PET-MAD relaxed them, and then, with every mass set to 25 u, melted the middle of the stack at 5000 K, held it at 3200 K for 4.5 ps, cooled it to 1400 K in 9 ps and then to 100 K, and relaxed it. r²SCAN in our DFT code at 500 eV (PAW, Γ point, dipole correction) then relaxed it for up to 12 steps, towards 0.12 eV/Å. Atoms tagged 0 stayed where the potentials put them, and those tagged 2 moved as one body. The undoped stacks' and crystalline oxides' values were calculated beforehand in our DFT code, with the same PAW files. A threshold shift is the vacuum step of a blank, which is the same stack with a layer of HfO₂, less this stack's. The learned potential is poor for open 4f shells, so it melted Y in place of Dy, and only the DFT relaxation tells the two apart. There Dy is trivalent, with its 4f electrons held in the core, so their levels are left out of the gap.", "check_against_measurements": "This method missed its check: for six elements, differences between mean shifts were 0.32 V off, where 0.25 was allowed and predicting no change gives 0.44. That supports a large change's direction, and not its size. The other quantities are unchecked. Measured with Dy alone, in other stacks: about −0.25 V from a 1 nm cap, of which an unknown share reached the interface (Van Elshocht et al., Journal of Vacuum Science and Technology B 27, 209, 2009). No measured shift was compared for Nb.", "limits": "There is no silicon channel, gate metal or fixed charge, and the layer was put at the interface by hand. The potentials have no explicit long-range electrostatics. PET-MAD's energies favour large dipoles more than r²SCAN's do, so it probably exaggerates differences between layers. The slab's free faces can set its gap. The melt's height is fixed by an assumed volume for each oxide, which the added thickness mostly repeats.", "note": "This is one small glass. Its step scatters from glass to glass by 0.6 to 1.2 V, depending on the layer, so only the mean of many is a prediction. A state's shares are as our DFT code divides it among the atoms, and another division would give other shares.", "caution": "Some of these results are doubtful; see the notes after them.", "zero_of_the_shifts": "The blank only adds HfO₂ to HfO₂, which should shift nothing, yet its vacuum step lies 0.26 ± 0.05 V from that of the stack with no layer, for an unknown cause. So the zero of these shifts is unsure by about that much, and those from the blank were mostly more negative than the measured ones. This layer's mean shift is negative from the blank and positive from the stack with no layer, so the calculation doesn't show which way it moves a threshold.", "threshold_shift_of_all_cells_V": {"mean": -0.151, "standard_error": 0.07, "cells": 128, "mean_from_the_stack_with_no_layer": 0.113}, "r2SCAN": {"vacuum_step_hafnia_less_silica_eV": -1.161, "slab_gap_eV": 3.307, "highest_filled_state_shares": {"O": 0.96, "Si": 0.0, "Hf": 0.03, "Nb": 0.01, "Dy": 0.0}, "lowest_empty_state_shares": {"O": 0.32, "Si": 0.0, "Hf": 0.05, "Nb": 0.63, "Dy": 0.0}, "threshold_shift_V": -0.541, "largest_force_left_eV_per_angstrom": 0.12, "dopants": {"Dy": {"effective_coordination_number": 4.91, "oxygen_bond_angstrom": 2.202, "share_of_its_oxygens_on_Si": 0.36, "share_of_its_oxygens_on_Hf": 0.27}, "Nb": {"effective_coordination_number": 5.12, "oxygen_bond_angstrom": 1.947, "share_of_its_oxygens_on_Si": 0.21, "share_of_its_oxygens_on_Hf": 0.54}}, "Si_O_Si_bridges": 43, "oxygens_on_one_Si": 11, "O_O_bonds": 0}, "structure_from_the_learned_potentials": {"cell_angstrom": [10.5, 10.5, 30.0], "elements": "O O O O O Si Si Si Si O Si Si O O O O O O O O Si Si O O Si Si O O O O Si O O Si Si O O Si O O Si Si Si Si O Si O O O O O O Si Si O O O Si O O O O O Si O O O O O Si O O Hf O Hf Hf Hf Hf O O O O O O O O O O O Hf O O O O O O O O O O O O O O Hf Hf Hf O O O O O Hf Hf Hf O O O O O Hf Hf Hf Hf Hf Hf O Hf O Hf Hf O O O O O Hf Hf O O Hf O O O Nb Dy O O O O O O O O Nb Dy O O O Nb Nb O O O O Nb Nb O O O", "tags": "01101001111001001110010101100011110000111111101110000111000000000011100122111121112121122122212112121221121221212121121212212222112211112122211211111111111111111111111111", "positions_angstrom": [[1.5, 6.109, 8.817], [8.728, 1.557, 12.125], [1.069, 10.493, 17.378], [9.453, 1.032, 5.49], [10.487, 7.492, 12.887], [4.208, 8.184, 6.495], [9.647, 2.476, 6.285], [9.319, 7.762, 11.828], [1.335, 8.242, 13.391], [3.938, 9.532, 10.823], [7.201, 4.394, 9.846], [3.072, 6.487, 8.684], [7.533, 4.379, 8.186], [8.515, 3.754, 10.601], [8.498, 3.562, 5.872], [2.8, 2.696, 7.809], [2.105, 1.499, 10.024], [0.467, 3.019, 11.328], [1.11, 6.636, 17.02], [9.347, 2.106, 7.848], [7.524, 4.675, 6.6], [9.383, 3.032, 11.775], [7.769, 8.031, 7.929], [3.252, 3.558, 11.292], [6.704, 9.218, 7.959], [0.404, 7.311, 9.145], [8.005, 6.98, 12.408], [3.265, 4.152, 5.725], [8.193, 6.123, 6.216], [9.105, 8.671, 5.689], [2.004, 2.486, 11.305], [5.07, 3.519, 13.277], [6.698, 0.149, 10.976], [4.803, 3.062, 11.695], [9.963, 10.041, 6.002], [0.976, 9.902, 5.482], [5.645, 8.907, 6.774], [2.952, 1.328, 8.674], [4.731, 1.456, 11.44], [2.268, 1.608, 12.646], [10.067, 3.482, 14.615], [2.8, 8.38, 10.738], [8.287, 0.251, 11.273], [5.095, 4.356, 14.756], [9.786, 7.226, 10.338], [2.338, 2.895, 6.253], [0.788, 4.501, 14.878], [3.635, 6.994, 10.17], [6.921, 5.934, 10.104], [3.351, 7.867, 7.848], [0.69, 3.065, 6.12], [9.98, 10.101, 7.624], [4.397, 5.188, 6.363], [5.099, 0.209, 10.388], [5.855, 9.152, 9.331], [5.775, 5.786, 14.306], [5.934, 4.643, 6.16], [2.359, 10.478, 6.097], [3.961, 5.355, 7.931], [3.424, 9.337, 5.675], [2.252, 0.192, 7.729], [2.692, 1.472, 5.502], [4.458, 0.77, 8.938], [8.807, 7.499, 6.822], [10.143, 7.243, 7.685], [4.354, 6.725, 5.748], [1.465, 8.468, 9.776], [9.203, 0.476, 9.956], [5.898, 3.634, 10.584], [9.003, 0.622, 8.405], [7.481, 0.161, 7.976], [2.436, 7.972, 12.233], [3.915, 4.949, 24.089], [5.065, 3.198, 24.514], [0.304, 10.26, 19.255], [5.489, 3.327, 18.938], [0.434, 3.175, 19.121], [0.334, 6.643, 19.036], [10.315, 3.207, 24.518], [4.462, 8.238, 18.886], [6.742, 6.646, 20.913], [1.553, 3.344, 20.853], [2.623, 3.205, 24.465], [9.145, 10.288, 20.522], [5.386, 4.949, 22.7], [4.15, 3.346, 20.577], [1.448, 9.996, 20.883], [5.385, 8.451, 22.698], [10.312, 10.206, 24.513], [8.215, 8.477, 20.398], [7.87, 10.205, 24.463], [7.912, 8.454, 22.506], [5.386, 1.452, 22.695], [6.67, 9.942, 20.703], [2.621, 10.202, 24.46], [6.784, 3.311, 20.839], [9.339, 3.205, 20.623], [2.665, 1.457, 22.505], [2.452, 10.113, 15.582], [2.663, 8.456, 22.501], [4.09, 6.714, 20.82], [5.062, 10.201, 24.51], [5.06, 6.699, 24.513], [7.415, 2.788, 18.426], [7.781, 4.468, 16.956], [1.251, 10.207, 22.987], [3.371, 1.469, 20.55], [7.914, 4.953, 22.508], [10.311, 6.704, 24.514], [6.967, 10.343, 17.85], [7.869, 6.708, 24.464], [2.826, 1.992, 15.376], [6.504, 3.201, 22.988], [8.108, 1.669, 20.124], [1.254, 3.208, 22.99], [4.017, 10.078, 20.62], [9.286, 6.656, 20.489], [7.915, 1.457, 22.507], [1.295, 3.023, 17.233], [7.872, 3.205, 24.465], [2.925, 4.965, 20.419], [3.913, 8.45, 24.086], [9.164, 8.454, 24.091], [8.214, 4.886, 20.363], [6.5, 6.701, 22.989], [9.167, 4.954, 24.092], [2.619, 6.706, 24.456], [3.918, 1.451, 24.089], [9.59, 4.855, 18.638], [1.94, 4.761, 16.427], [6.502, 10.202, 22.988], [0.135, 8.456, 22.701], [6.899, 8.029, 18.832], [1.932, 1.433, 19.169], [8.804, 9.311, 11.826], [6.801, 5.198, 18.823], [9.167, 1.456, 24.092], [2.89, 8.449, 20.381], [0.137, 1.46, 22.702], [2.664, 4.951, 22.503], [1.249, 6.705, 22.985], [1.505, 6.714, 20.765], [9.775, 1.504, 18.852], [0.135, 4.955, 22.699], [6.739, 7.312, 13.864], [5.841, 7.529, 10.731], [5.386, 1.375, 19.606], [7.935, 6.343, 16.452], [0.999, 9.823, 13.426], [6.104, 3.879, 15.961], [9.618, 8.489, 18.743], [1.642, 8.421, 18.719], [3.953, 2.629, 17.798], [0.116, 1.918, 14.522], [5.486, 6.681, 19.441], [8.11, 8.451, 16.921], [7.071, 8.647, 15.02], [10.123, 8.808, 15.999], [1.676, 4.982, 18.824], [2.747, 1.267, 17.167], [1.67, 0.924, 14.267], [9.342, 3.821, 13.189], [1.867, 7.736, 14.814], [3.647, 4.684, 15.421], [4.368, 5.222, 18.825], [1.314, 8.636, 16.489], [5.581, 10.019, 18.961], [5.518, 8.055, 12.775], [4.03, 0.027, 17.795], [9.037, 3.535, 15.824]]}, "structure_after_r2SCAN": {"cell_angstrom": [10.5, 10.5, 30.0], "elements": "O O O O O Si Si Si Si O Si Si O O O O O O O O Si Si O O Si Si O O O O Si O O Si Si O O Si O O Si Si Si Si O Si O O O O O O Si Si O O O Si O O O O O Si O O O O O Si O O Hf O Hf Hf Hf Hf O O O O O O O O O O O Hf O O O O O O O O O O O O O O Hf Hf Hf O O O O O Hf Hf Hf O O O O O Hf Hf Hf Hf Hf Hf O Hf O Hf Hf O O O O O Hf Hf O O Hf O O O Nb Dy O O O O O O O O Nb Dy O O O Nb Nb O O O O Nb Nb O O O", "tags": "01101001111001001110010101100011110000111111101110000111000000000011100122111121112121122122212112121221121221212121121212212222112211112122211211111111111111111111111111", "positions_angstrom": [[1.5, 6.109, 8.817], [8.628, 1.578, 12.083], [0.77, 10.262, 17.214], [9.453, 1.032, 5.49], [10.354, 7.376, 12.863], [4.208, 8.184, 6.495], [9.647, 2.476, 6.285], [9.223, 7.746, 11.792], [1.23, 8.116, 13.306], [3.913, 9.488, 10.834], [7.112, 4.37, 9.814], [3.072, 6.487, 8.684], [7.533, 4.379, 8.186], [8.445, 3.789, 10.569], [8.498, 3.562, 5.872], [2.8, 2.696, 7.809], [2.05, 1.454, 9.989], [0.389, 2.989, 11.262], [0.95, 6.399, 16.895], [9.347, 2.106, 7.848], [7.524, 4.675, 6.6], [9.307, 3.035, 11.713], [7.769, 8.031, 7.929], [3.185, 3.507, 11.219], [6.704, 9.218, 7.959], [0.397, 7.31, 9.14], [7.827, 7.036, 12.284], [3.265, 4.152, 5.725], [8.193, 6.123, 6.216], [9.105, 8.671, 5.689], [1.924, 2.455, 11.25], [4.946, 3.406, 13.228], [6.657, 0.063, 11.007], [4.727, 2.995, 11.638], [9.963, 10.041, 6.002], [0.976, 9.902, 5.482], [5.645, 8.907, 6.774], [2.952, 1.328, 8.674], [4.682, 1.391, 11.421], [2.176, 1.554, 12.574], [9.951, 3.367, 14.528], [2.779, 8.337, 10.718], [8.245, 0.236, 11.269], [4.945, 4.22, 14.697], [9.742, 7.251, 10.304], [2.338, 2.895, 6.253], [0.704, 4.326, 14.826], [3.646, 6.98, 10.159], [6.733, 5.892, 10.034], [3.351, 7.867, 7.848], [0.69, 3.065, 6.12], [9.98, 10.101, 7.624], [4.397, 5.188, 6.363], [5.072, 0.155, 10.369], [5.822, 9.159, 9.312], [5.65, 5.634, 14.275], [5.934, 4.643, 6.16], [2.359, 10.478, 6.097], [3.961, 5.355, 7.931], [3.424, 9.337, 5.675], [2.252, 0.192, 7.729], [2.692, 1.472, 5.502], [4.458, 0.77, 8.938], [8.807, 7.499, 6.822], [10.143, 7.243, 7.685], [4.354, 6.725, 5.748], [1.456, 8.467, 9.744], [9.167, 0.466, 9.957], [5.842, 3.546, 10.538], [9.003, 0.622, 8.405], [7.481, 0.161, 7.976], [2.342, 7.856, 12.169], [3.649, 4.675, 23.913], [4.799, 2.924, 24.338], [0.025, 10.009, 19.111], [5.252, 3.105, 18.735], [0.184, 2.907, 18.962], [0.086, 6.4, 18.877], [10.049, 2.934, 24.342], [4.197, 8.005, 18.727], [6.479, 6.391, 20.734], [1.342, 3.056, 20.673], [2.357, 2.932, 24.288], [8.829, 10.044, 20.321], [5.12, 4.676, 22.524], [3.942, 3.141, 20.415], [1.14, 9.688, 20.728], [5.119, 8.177, 22.521], [10.046, 9.933, 24.337], [7.939, 8.211, 20.233], [7.604, 9.932, 24.287], [7.646, 8.181, 22.33], [5.12, 1.179, 22.519], [6.348, 9.602, 20.571], [2.355, 9.929, 24.284], [6.542, 3.077, 20.65], [9.094, 2.966, 20.434], [2.399, 1.184, 22.329], [2.253, 9.99, 15.496], [2.397, 8.183, 22.325], [3.84, 6.467, 20.654], [4.796, 9.928, 24.334], [4.794, 6.426, 24.336], [7.197, 2.59, 18.248], [7.618, 4.336, 16.823], [0.985, 9.934, 22.811], [3.138, 1.282, 20.379], [7.648, 4.68, 22.332], [10.045, 6.43, 24.338], [6.802, 10.158, 17.817], [7.603, 6.434, 24.287], [2.639, 1.848, 15.287], [6.238, 2.928, 22.812], [7.833, 1.441, 19.897], [0.988, 2.934, 22.813], [3.728, 9.873, 20.435], [9.031, 6.401, 20.324], [7.649, 1.183, 22.331], [1.055, 2.747, 17.101], [7.606, 2.931, 24.289], [2.685, 4.718, 20.254], [3.647, 8.177, 23.91], [8.898, 8.181, 23.915], [7.954, 4.639, 20.198], [6.234, 6.428, 22.813], [8.901, 4.68, 23.916], [2.353, 6.433, 24.28], [3.652, 1.178, 23.913], [9.325, 4.63, 18.442], [1.818, 4.516, 16.401], [6.236, 9.929, 22.812], [-0.131, 8.183, 22.525], [6.646, 7.767, 18.642], [1.66, 1.136, 19.032], [8.806, 9.321, 11.831], [6.556, 4.994, 18.639], [8.901, 1.183, 23.916], [2.634, 8.222, 20.222], [-0.129, 1.186, 22.525], [2.398, 4.678, 22.327], [0.983, 6.432, 22.809], [1.256, 6.457, 20.582], [9.524, 1.257, 18.68], [-0.131, 4.682, 22.523], [6.604, 7.181, 13.868], [5.867, 7.566, 10.768], [5.204, 1.15, 19.477], [7.69, 6.206, 16.196], [0.9, 9.702, 13.303], [5.918, 3.689, 15.908], [9.377, 8.23, 18.602], [1.4, 8.209, 18.553], [3.666, 2.4, 17.722], [-0.052, 1.792, 14.369], [5.221, 6.447, 19.267], [7.909, 8.291, 16.794], [6.84, 8.595, 14.954], [9.927, 8.505, 15.828], [1.417, 4.713, 18.67], [2.47, 1.004, 17.036], [1.514, 0.817, 14.138], [9.267, 3.825, 13.121], [1.778, 7.6, 14.719], [3.506, 4.549, 15.368], [4.099, 4.999, 18.624], [1.107, 8.419, 16.362], [5.338, 9.788, 18.828], [5.324, 7.861, 12.817], [3.815, -0.181, 17.66], [8.881, 3.409, 15.699]]}, "notes_on_the_results": {"known_limit": "Where our DFT code holds a lanthanide's 4f shell in the core, it uses pslibrary's PAW files with an added f projector. That projector was set by agreement with VASP, so a repeat in VASP isn't wholly independent. "}, "run_times": ["melt and quench of 2 cells with the learned potential PET-MAD, 64 runs (170 atoms): 2,602 to 6,623 s each on 4 vCPUs (AMD EPYC, Intel Xeon).", "r²SCAN relaxation in our DFT code, 128 runs (170 atoms): 112 to 731 s each on 16 vCPUs (AMD EPYC, Intel Xeon).", "HSE06 single point in our DFT code, 4 runs (170 atoms): 587 to 910 s each on 16 vCPUs (AMD EPYC, Intel Xeon)."]}